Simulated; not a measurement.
{"formula": "Co2NiGa2", "space_group": "Cmcm", "property": "Bader charges", "method": {"name": "r²SCAN, with Bader's analysis of the density", "program": "our DFT code", "known_error": "In our tests on over 100 crystals, our DFT code's and VASP's mean charges of an element differed by 0.01 e in the median, and by about 0.3 e at most, in perchlorates, where our DFT code's match a calculation with all the electrons."}, "notes": ["Sites are numbered by element in the order of the structure's list, and are given only where an element's atoms differ by 0.05 e or more.", "A Bader charge is not an oxidation state: in a salt it's usually smaller, and in an alloy it also counts how the atoms share the space.", "Our own script averages the atoms' charges, and gives any maximum of the density on a bond between two like atoms of a non-metal or metalloid to those atoms.", "Electrons between the atoms, as in an electride, count as an atom's unless the density has a maximum there.", "The remaining notes are on the crystal's structure and ground state.", "r²SCAN puts the magnetic metals Cr, Fe and Co too low in energy beside many of their compounds, so one that has been made can seem unstable, most of all where that element is among its competing phases.", "r²SCAN can give a metal moments that are too large, or that the real one lacks, and can choose the wrong order."], "values": {"mean_charges_e": {"Co": -0.15, "Ni": -0.33, "Ga": 0.31}, "charges_of_unlike_sites_e": {"Co1": -0.3, "Co2": 0.01}, "mean_basin_volumes_Å3": {"Co": 11.7, "Ni": 11.9, "Ga": 11.6}}, "structure": {"cell": {"a": 2.938, "b": 20.085, "c": 3.956}, "sites": [["Co", "4c", 0, 0.0518, 0.25], ["Co", "4c", 0, 0.2497, 0.25], ["Ni", "4c", 0, 0.8511, 0.25], ["Ga", "4c", 0, 0.4513, 0.25], ["Ga", "4c", 0, 0.6516, 0.25]], "relaxed_in": "r²SCAN", "starting_structure": "a calculated one from the Alexandria database"}, "ground_state": {"method": "r²SCAN", "program": "our DFT code", "energy_above_hull_meV_per_atom": 54, "magnetic_order": "ferromagnetic"}, "run_times": {"this_property": ["Our DFT code, r²SCAN single point with Bader charges (10 atoms, 800 k-points, spin-polarised): 70 s on 16 vCPUs (Intel Xeon)."]}}